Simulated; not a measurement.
{"formula": "CaThRh4", "space_group": "F-43m", "property": "relaxed structure and formation energy", "method": {"name": "r²SCAN", "program": "our DFT code", "known_error": "On alloys and other crystals with few anions or none in our tests, it missed measured formation enthalpies by 0.05 eV per atom and volumes by 1.5% on average. Its competing phases and elements may have used any of our builds. Put on one zero, their energies agreed within 0.13 meV per atom in nine of ten, but about one magnetic run in fifty ended in another state."}, "notes": ["A learned potential took the relaxation's first steps, and DFT finished it. No distortion of lower symmetry was looked for, except any that an order of spins or orbitals brings, so the crystal may be unstable against one.", "The values with spin–orbit coupling rest on a further run, with no atom moved. All the others leave it out. In our tests on ThN and ThTe, the coupling raised the formation energy by 0.01 eV per atom in our DFT code, but by 0.06 and 0.03 in VASP.", "The hull is built from a list of measured and predicted phases of these elements, in the same method. Most of those were relaxed by a learned potential and then loosely by DFT, which in a few left the potential's cell as it was.", "In our tests the cohesive energies of 22 transition metals missed by 0.4 eV per atom on average, and a compound carries its elements' errors in proportion.", "In our tests the cohesive energies of Th to Cm missed by up to 1 eV per atom.", "The states at the Fermi level are averaged over about 0.1 eV.", "The formation energy is relative to fcc Ca, fcc Th and fcc Rh.", "Our list of phases has no other structure of this formula, so none was compared.", "Thorium has no stable isotope, so this crystal is radioactive."], "structure": {"cell": {"a": 7.558}, "sites": [["Ca", "4a", 0, 0, 0], ["Th", "4c", 0.25, 0.25, 0.25], ["Rh", "16e", 0.6254, 0.6254, 0.6254]], "relaxed_in": "r²SCAN", "before_relaxation": {"source": "a calculated one from the Open Quantum Materials Database", "space_group": "F-43m", "cell": {"a": 7.62}, "sites": [["Ca", "4a", 0, 0, 0], ["Th", "4c", 0.25, 0.25, 0.25], ["Rh", "16e", 0.6253, 0.6253, 0.6253]]}}, "values": {"formation_energy_eV_per_atom": -0.675, "energy_above_hull_meV_per_atom": 0, "cohesive_energy_eV_per_atom": 5.64, "band_gap_eV": 0.0, "states_at_fermi_level_per_eV_per_atom": 0.51, "unenhanced_sommerfeld_coefficient_mJ_per_K2_per_mol_of_atoms": 1.21, "density_g_per_cm3": 10.52, "volume_Å3_per_atom": 17.99, "magnetic_order": "none", "formation_energy_with_spin_orbit_eV_per_atom": -0.681, "band_gap_with_spin_orbit_eV": 0.0, "states_at_fermi_level_with_spin_orbit_per_eV_per_atom": 0.53, "dimensions_of_bonding": 3, "is_polar": false, "nearest_neighbours_Å": {"Rh–Rh": 2.66, "Ca–Rh": 3.13, "Th–Rh": 3.13}, "neighbours": {"Ca": "12 Rh at 3.13 Å and 4 Th at 3.27 Å", "Th": "12 Rh at 3.13 Å and 4 Ca at 3.27 Å", "Rh": "6 Rh (3 at 2.66 and 3 at 2.68 Å), 3 Ca at 3.13 Å and 3 Th at 3.13 Å [icosahedron]"}, "lowest_mixture_of_other_formulas": [{"formula": "Ca3ThRh8", "space_group": "R3m", "share_of_atoms": 0.667, "formation_energy_eV_per_atom": -0.57, "structure_is_from": "Alexandria"}, {"formula": "Th2Rh3", "space_group": "Pmma", "share_of_atoms": 0.185, "formation_energy_eV_per_atom": -0.949, "structure_is_by_analogy": true}, {"formula": "ThRh3", "space_group": "Pm-3m", "share_of_atoms": 0.148, "formation_energy_eV_per_atom": -0.734, "structure_is_from": "the Materials Project"}], "energy_above_that_mixture_meV_per_atom": -10}, "notes_on_the_results": {"notes": ["The relaxed crystal is itself among the listed phases, one from OQMD.", "No lower state came from starting with parallel spins."]}, "run_times": {"relaxation_and_ground_state": ["The learned potential PET-MAD, first guess at the structure, which DFT may not use (6 atoms): 11 s on 4 vCPUs (AMD EPYC).", "Our DFT code, r²SCAN single point, 5 runs (6 atoms): from 4 s (5×5×5 k-mesh, spin-polarised) to 11 s (7×7×7 k-mesh, spin-polarised, light settings) on 4 vCPUs (Intel Xeon), summing to 40 s.", "Our DFT code, r²SCAN relaxation (6 atoms, 7×7×7 k-mesh, 4 steps): 11 s on 4 vCPUs (Intel Xeon 6975P-C).", "Our DFT code, r²SCAN single point with band energies (6 atoms, 432 k-points, bands at 72 k-points): 13 s on 4 vCPUs (Intel Xeon Platinum 8488C).", "Our DFT code, r²SCAN single point with density of states (6 atoms, 6×6×6 k-mesh, 12×12×12 k-mesh for the density of states): 18 s on 4 vCPUs (Intel Xeon).", "Our DFT code, r²SCAN+SOC single point with density of states (6 atoms, 6×6×6 k-mesh, 12×12×12 k-mesh for the density of states): 14 s on 16 vCPUs (Intel Xeon 6975P-C).", "Together these used 9.9 vCPU-minutes."]}}